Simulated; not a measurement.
{"formula": "IrAl", "space_group": "Pm-3m", "property": "phonon-limited electrical resistivity", "method": {"name": "Harmonic phonons and their coupling to the electrons by linear response in r²SCAN, without spin–orbit coupling, and then the Boltzmann equation, whose result our own script scales to the converged plasma energy", "program": "dft", "known_error": "In our tests it gave 0.35 to 1.6 times the measured resistivities of 37 compounds, and typically 0.85 times."}, "notes": ["The mesh of phonons stands for a supercell 13 Å wide. The electrons' smearing of 0.4 eV, with which the phonons were calculated, can hide a weak charge-density wave. For the sums over the Fermi surface, the phonons and their coupling were interpolated onto a much denser mesh.", "The wire is a square one along an edge of the cubic cell, whose walls scatter every electron diffusely. Wires in other directions may differ: in our two tests on cubic metals, they gave up to 7% more in NiAl, and about twice as much in ReO₃.", "Spin–orbit coupling is left out, which may matter with Ir.", "In our tests on 20 superconductors, λ in r²SCAN was typically 1.5 times the value inferred from experiment."], "values": {"resistivity_300K_microohm_cm": 3.2, "resistivity_rise_300K_percent_per_K": 0.39, "resistivity_77K_microohm_cm": 0.47, "resistivity_of_8nm_wire_along_best_of_three_axes_300K_microohm_cm": 42, "current_weighted_mean_free_path_300K_nm": 120, "drude_lifetime_300K_fs": 79, "electronic_thermal_conductivity_by_wiedemann_franz_300K_W_per_m_K": 230, "plasma_energy_eV": 4.4, "root_mean_square_fermi_speed_1e6_m_per_s": 0.74, "states_of_both_spins_at_fermi_level_per_eV_per_atom": 0.18, "electron_phonon_coupling_lambda": 0.09, "transport_electron_phonon_coupling": 0.06, "phonon_energy_below_which_half_of_the_transport_coupling_lies_meV": 15, "phonon_energy_below_which_half_of_the_resistivity_at_77K_lies_meV": 14}, "structure": {"cell": {"a": 2.993}, "sites": [["Ir", "1a", 0, 0, 0], ["Al", "1b", 0.5, 0.5, 0.5]], "relaxed_in": "r²SCAN", "starting_structure": "a calculated one from the Materials Project"}, "ground_state": {"method": "r²SCAN", "program": "dft", "energy_above_hull_meV_per_atom": 0, "magnetic_order": "none"}, "notes_on_the_results": {"notes": ["In μΩ cm, the resistivity is 1207 times the transport coupling, λ_tr, over the square of the plasma energy in eV, times 0.92 for how fully 300 K excites the phonons, and times 0.87 for the rest: the current favours the states that scatter least, and the bands change within kT of the Fermi level. The rise with temperature and the value at 77 K are by Ziman's formula, which at 77 K lay 10 to 80% above the full Boltzmann equation in our tests.", "The mean free path isn't scaled to the converged plasma energy, and its convergence with the mesh for the Fermi surface wasn't checked. With an eighth of the points on the mesh for the Fermi surface, the resistivity comes out 3% higher, and the wire's differs by under 1%. The full mesh's density of states is within 3% of the converged one. The phonons' own mesh wasn't refined. At q = (0.5, 0, 0) and q = (0.5, 0.5, 0) in the reciprocal axes of the cell that is given, where a distortion would double the primitive cell, the phonons are merely interpolated, so an instability there could be missed."]}, "run_times": {"this_property": ["r²SCAN single point (2 atoms, 500 k-points): 4 s on 4 vCPUs (Intel Xeon).", "r²SCAN relaxation, 2 runs (2 atoms, 4 steps): 7 s (8,788 k-points) and 8 s (3,456 k-points) on 4 vCPUs (Intel Xeon).", "r²SCAN DFPT electron–phonon coupling with its ground state, Boltzmann resistivity and Eliashberg equations (2 atoms, 1,458 k-points, 54-point q-mesh, 27,648-point fine k- and q-mesh): 2.5 min on 16 vCPUs (AMD EPYC).", "Together these used 41 vCPU-minutes."]}}